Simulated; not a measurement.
{"formula": "K2Cd(CN)4", "space_group": "Fd-3m", "property": "the elastic constants, and the bulk, shear and Young's moduli", "method": {"name": "small strains, starting from the crystal as relaxed in AM05", "program": "VASP 6.6.1", "run_in": "AM05", "as_run": ["VASP strained the relaxed crystal, in AM05."], "in_general": "The cell is strained slightly along each independent direction, its atoms are relaxed, and the elastic constants are read from the stresses, in the ground state's own method and magnetic order. The moduli are Hill's means for a dense polycrystal at 0 K. They say how a perfect crystal gives at first, and nothing of when it yields or breaks. Our DFT code, VASP or ABINIT gives the forces and stresses, and our own scripts fit the constants to them. Outside our DFT code they also relax the atoms, and they correct VASP's stress for its cutoff."}, "notes": ["VASP strained the relaxed crystal, in AM05."], "structure": {"origin_choice": 2, "cell": {"a": 12.992}, "sites": [["K", "16c", 0, 0, 0], ["Cd", "8b", 0.375, 0.375, 0.375], ["C", "32e", 0.2777, 0.2777, 0.2777], ["N", "32e", 0.2257, 0.2257, 0.2257]], "relaxed_in": "AM05", "starting_structure": "a calculated one from the Materials Project"}, "values": {"bulk_modulus_in_GPa": 14, "shear_modulus_in_GPa": 4, "Young's_modulus_in_GPa": 10}, "notes_on_the_results": {"notes": ["Elastic constants in GPa (atoms relaxed under strains of about 1%): C₁₁ = 19.5, C₁₂ = 10.7, C₄₄ = 3.2.", "A polycrystal, by Hill's mean: bulk modulus 13.6 GPa, shear modulus 3.6 GPa, Young's modulus 10.0 GPa, Poisson's ratio 0.38."]}, "run_times": {"this_calculation": ["The learned potential PET-OMat, finite-difference Hessian to precondition DFT's relaxation, 3 runs (22 atoms): 8 to 9 s each on 4 vCPUs (AMD EPYC), summing to 25 s.", "VASP, AM05 relaxation in a fixed cell for the elastic constants, 3 runs (22 atoms, 4×4×4 k-mesh): from 52 s (1 step) to 25 min (6 steps) on 32 vCPUs, summing to 37 min.", "Together these used 20 vCPU-hours."]}}